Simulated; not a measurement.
{"series": "Exchange of Cl in AsCl3 with a co-reactant, in the gas", "what_changes": "the co-reactant", "about": "These values are gathered from the members' own records, and the series may have further members that aren't given here. A pair of members is compared in the methods that have both. The methods disagree on it if two put it in opposite orders, each by more than any stated margin, and it's otherwise too close to tell if one is within that margin. Signs are counted likewise. A percentage is null where the mean size is within the margin. Agreement between methods doesn't show that they're right.", "quantities": [{"quantity": "the reaction's enthalpy at 298 K, in kJ/mol", "methods_and_checks": ["Single points, in Gaussian bases, on PBE0-D3(BJ) structures, with shared vibrational and spin–orbit terms. CCSD(T) is in a triple-zeta basis, with MP2's correction to quadruple zeta. A member may never have been made. The check that follows covers only the members that are marked as within it. On 30 measured exchange enthalpies (nearly all the mean, per ligand, of replacing all of a centre's halides, methyls or hydrides with HF or water), ωB97M-V is off by a mean of 5 kJ/mol (11%), and passes the marks that were set beforehand."], "members": [{"member": "HF, which leaves F on the centre and gives H–Cl", "note": "It's within the check.", "ωB97M-V": -2.0, "PBE0-D3(BJ)": 8.2, "r²SCAN-D4": -1.1, "ωB97M(2)": -2.3, "CCSD(T)": 4.8}, {"member": "NH3, which leaves NH2 on the centre and gives H–Cl", "ωB97M-V": 31.9, "PBE0-D3(BJ)": 36.3, "r²SCAN-D4": 37.1, "ωB97M(2)": 29.6, "CCSD(T)": 28.9}, {"member": "H2O, which leaves OH on the centre and gives H–Cl", "ωB97M-V": 12.6, "PBE0-D3(BJ)": 20.0, "r²SCAN-D4": 15.5, "ωB97M(2)": 10.6, "CCSD(T)": 13.7}], "agreement": {"margin": 4.0, "all methods": {"on_each_member's_sign": {"agree": 2, "disagree": 0, "too_close_to_tell": 1}, "on_each_pair's_order": {"agree": 3, "disagree": 0}}, "PBE0-D3(BJ) against ωB97M-V": {"on_each_member's_sign": {"agree": 2, "disagree": 0, "too_close_to_tell": 1}, "on_each_pair's_order": {"agree": 3, "disagree": 0}, "mean_difference": 7.33, "mean_absolute_difference_as_percent_of_the_mean_size": 47.3, "mean_absolute_difference_in_changes_between_members_as_percent_of_their_mean_size": 17.1}, "r²SCAN-D4 against ωB97M-V": {"on_each_member's_sign": {"agree": 2, "disagree": 0, "too_close_to_tell": 1}, "on_each_pair's_order": {"agree": 3, "disagree": 0}, "mean_difference": 3.0, "mean_absolute_difference_as_percent_of_the_mean_size": 19.4, "mean_absolute_difference_in_changes_between_members_as_percent_of_their_mean_size": 12.7}, "ωB97M(2) against ωB97M-V": {"on_each_member's_sign": {"agree": 2, "disagree": 0, "too_close_to_tell": 1}, "on_each_pair's_order": {"agree": 3, "disagree": 0}, "mean_difference": -1.53, "mean_absolute_difference_as_percent_of_the_mean_size": 9.9, "mean_absolute_difference_in_changes_between_members_as_percent_of_their_mean_size": 5.9}, "CCSD(T) against ωB97M-V": {"on_each_member's_sign": {"agree": 2, "disagree": 0, "too_close_to_tell": 1}, "on_each_pair's_order": {"agree": 3, "disagree": 0}, "mean_difference": 1.63, "mean_absolute_difference_as_percent_of_the_mean_size": 23.4, "mean_absolute_difference_in_changes_between_members_as_percent_of_their_mean_size": 28.9}}}, {"quantity": "the saddle point's enthalpy over the separate reactants at 298 K, in kJ/mol", "methods_and_checks": ["Single points, in Gaussian bases, on PBE0-D3(BJ) structures, with shared vibrational and spin–orbit terms. CCSD(T) is in a triple-zeta basis, with MP2's correction to quadruple zeta. A member may never have been made. The check that follows covers only the members that are marked as within it. A check on 9 measured activation energies (of β-hydride elimination from alkyls of B, Al and Ga, and of the decay of SiH4, Si2H6 and GeH4) missed its marks, as only 5 gave a saddle in PBE0. With ωB97M-V added for such saddles, 9 of the same cases give one, and ωB97M-V is off by a mean of 10 kJ/mol (6.3%), and most on Si2H6, whose saddle lies under its products. Its changes between like molecules are 83% off, and too few are clear for a verdict. Any complex of the two reactants isn't calculated here. Where a Lewis acid meets a base such as NH3 or H2O, the barrier from their complex can be higher by 100 kJ/mol or more."], "members": [{"member": "HF, which leaves F on the centre and gives H–Cl", "ωB97M-V": 101.4, "PBE0-D3(BJ)": 96.5, "r²SCAN-D4": 84.5, "ωB97M(2)": 108.9, "CCSD(T)": 115.1}, {"member": "NH3, which leaves NH2 on the centre and gives H–Cl", "ωB97M-V": 33.4, "PBE0-D3(BJ)": 23.0, "r²SCAN-D4": 21.2, "ωB97M(2)": 33.5, "CCSD(T)": 33.5}, {"member": "H2O, which leaves OH on the centre and gives H–Cl", "ωB97M-V": 61.8, "PBE0-D3(BJ)": 55.0, "r²SCAN-D4": 47.7, "ωB97M(2)": 65.6, "CCSD(T)": 70.6}], "agreement": {"margin": 4.0, "all methods": {"on_each_member's_sign": {"agree": 3, "disagree": 0}, "on_each_pair's_order": {"agree": 3, "disagree": 0}}, "PBE0-D3(BJ) against ωB97M-V": {"on_each_member's_sign": {"agree": 3, "disagree": 0}, "on_each_pair's_order": {"agree": 3, "disagree": 0}, "mean_difference": -7.37, "mean_absolute_difference_as_percent_of_the_mean_size": 11.2, "mean_absolute_difference_in_changes_between_members_as_percent_of_their_mean_size": 8.1}, "r²SCAN-D4 against ωB97M-V": {"on_each_member's_sign": {"agree": 3, "disagree": 0}, "on_each_pair's_order": {"agree": 3, "disagree": 0}, "mean_difference": -14.4, "mean_absolute_difference_as_percent_of_the_mean_size": 22.0, "mean_absolute_difference_in_changes_between_members_as_percent_of_their_mean_size": 6.9}, "ωB97M(2) against ωB97M-V": {"on_each_member's_sign": {"agree": 3, "disagree": 0}, "on_each_pair's_order": {"agree": 3, "disagree": 0}, "mean_difference": 3.8, "mean_absolute_difference_as_percent_of_the_mean_size": 5.8, "mean_absolute_difference_in_changes_between_members_as_percent_of_their_mean_size": 10.9}, "CCSD(T) against ωB97M-V": {"on_each_member's_sign": {"agree": 3, "disagree": 0}, "on_each_pair's_order": {"agree": 3, "disagree": 0}, "mean_difference": 7.53, "mean_absolute_difference_as_percent_of_the_mean_size": 11.5, "mean_absolute_difference_in_changes_between_members_as_percent_of_their_mean_size": 20.0}}}]}